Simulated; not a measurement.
{"formula": "NaF", "space_group": "Fm-3m", "property": "orbital make-up of the electronic states", "method": {"name": "r²SCAN, with Löwdin's projections of the states", "program": "our DFT code", "known_error": "In our tests on 61 crystals, our DFT code and VASP agreed within 0.05 eV on a centre and 1 point on a share nine times in ten, but another choice of orbitals often changes a share by 10 to 60% of itself, and typically moves a centre by 0.1 eV, or by 0.3 for an early metal's d and 0.7 for a metal's p."}, "notes": ["Our DFT code projects the states on free atoms' orbitals, made orthogonal by Löwdin's method, and our own script averages over energy, so counts and shares are approximate.", "A shell's centre is the mean energy of the middle 80% of its filled states, over all its element's atoms, and its marks are the means around their 10% and 90% points. Its count includes its share of the bonds, so a formally empty shell has one too.", "What a shell has below the lowest energy that is counted, as in the 2s bands of N, O and F, is left out, so its count can be short.", "Energies are from the valence-band top, and states are counted down to −12 eV. A shell may have gaps between its marks, so its centre is a mean and needn't be a level. Weight in a distant band can pull a mark far out, and the centre too.", "The shares of the highest filled and the lowest empty state are means over any states that are degenerate with them. Those within 0.3 eV can differ, since a flatter band nearby can outweigh that state.", "The remaining notes are on the crystal's structure and ground state.", "The gap of a halide in r²SCAN is typically 25 to 35% too narrow, by our tests."], "caution": "Some of these results are doubtful; see the notes after them.", "values": {"filled_shells": {"F 2p": {"electrons_per_atom": 5.8, "centre_eV": -0.61, "lower_mark_eV": -1.3, "upper_mark_eV": -0.2}}, "shares_within_0.3_eV_of_the_valence_band_top_percent": {"F 2p": 99, "the rest": 1}, "shares_within_0.3_eV_of_the_conduction_band_bottom_percent": {"F 2p": 1, "the rest": 99}, "shares_of_the_highest_filled_state_percent": {"F 2p": 99, "the rest": 1}, "shares_of_the_lowest_empty_state_percent": {"the rest": 100}}, "structure": {"cell": {"a": 4.594}, "sites": [["Na", "4a", 0, 0, 0], ["F", "4b", 0.5, 0.5, 0.5]], "relaxed_in": "r²SCAN", "starting_structure": "a measured one from the Crystallography Open Database"}, "ground_state": {"method": "r²SCAN", "program": "our DFT code", "energy_above_hull_meV_per_atom": 0, "magnetic_order": "none"}, "notes_on_the_results": {"notes": ["The rest of the states lies in shells that aren't named, such as most elements' outer s, or in no orbital, as between the atoms. At the conduction-band bottom it is so large that the named shells are a poor description. Most metals' empty p shells aren't projected on, so their neighbours' counts and shares take in part of that weight."]}, "run_times": {"this_property": ["Our DFT code, r²SCAN single point with density of states (2 atoms, 10×10×10 k-mesh, 21×21×21 k-mesh for the density of states): 3 s on 4 vCPUs (AMD EPYC)."]}}